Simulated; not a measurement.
{"formula": "Na4Cr2O8·3H2O", "space_group": "Fdd2", "property": "band gap", "method": {"name": "HSE06, without phonons or spin–orbit coupling, but for the values that name the coupling", "program": "dft", "known_error": "We have no test on chromates, and in our tests on 35 oxides of other early transition metals with wide gaps, HSE06 lay 1.0 eV above the measured edge of absorption on average."}, "notes": ["The chromate ion also absorbs light below this gap, by an excitation within the ion, so the gap is no edge of absorption.", "Coordinates of k are in the reciprocal axes of the conventional cell."], "values": {"band_gap_eV": 4.5, "gap_type": "direct", "valence_top_at": "zone-boundary point k = (0.5, 0.5, 0.5)", "conduction_bottom_at": "zone-boundary point k = (0.5, 0.5, 0.5)", "least_direct_gap_eV": 4.5, "band_gap_with_spin_orbit_eV": 4.5}, "structure": {"cell": {"a": 8.596, "b": 34.828, "c": 6.742}, "sites": [["Na", "16b", 0.0428, 0.2463, 0], ["Na", "16b", 0.0883, 0.344, 0.8089], ["Cr", "16b", 0.0136, 0.0621, 0.0653], ["O", "8a", 0, 0, 0.525], ["O", "16b", 0.0544, 0.3941, 0.5657], ["O", "16b", 0.1033, 0.0535, 0.2772], ["O", "16b", 0.1131, 0.3972, 0.0451], ["O", "16b", 0.1171, 0.2176, 0.2916], ["O", "16b", 0.1108, 0.3072, 0.1323], ["H", "16b", 0.0269, 0.0214, 0.4352], ["H", "16b", 0.0641, 0.1647, 0.7313], ["H", "16b", 0.0761, 0.1354, 0.9013]], "relaxed_in": "r²SCAN", "starting_structure": "a calculated one from the Materials Project"}, "ground_state": {"method": "r²SCAN", "program": "dft", "energy_above_hull_meV_per_atom": 0, "band_gap_eV": 3.31, "magnetic_order": "none"}, "notes_on_the_results": {"notes": ["The valence bands are as high at Γ, to within 0.01 eV.", "Spin–orbit coupling doesn't change the gap in r²SCAN on this structure, and so is taken not to change HSE06's."]}, "run_times": {"this_property": ["HSE06 single point with band energies (46 atoms, 15 k-points, bands at 4 k-points): 45 s on 16 vCPUs (AMD EPYC).", "r²SCAN+SOC single point with band energies (46 atoms, 25 k-points, with a search for the band edges over many further k-points): 1.9 min on 16 vCPUs (AMD EPYC).", "Together these used 43 vCPU-minutes.", "Of these, the runs added for a study of the band edges with spin–orbit coupling (methods run: r²SCAN+SOC) used 31 vCPU-minutes.", "A calculation may also rest on runs that weren't added for it."]}}